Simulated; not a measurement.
{"material": "Pm-3m BaNbO₃(100) on Fm-3m Rh(100)", "family": "joints between two conductors", "design": {"substrate": "Rh", "film": "BaNbO3", "fit": 1}, "method": "One abrupt interface between two stoichiometric slabs in vacuum, at 0 K, with the film strained to the substrate. Indices are on the axes of each space group's standard setting. Each crystal was relaxed beforehand in r²SCAN+rVV10 in VASP. The learned potential PET-MAD ranked its faces and endings, and with D3 chose the arrangement, and but for magnetic metals and some other magnets set the film's thinning and inner displacements and each slab's far face, which DFT holds as they are. r²SCAN+rVV10 in our DFT code (PAW, 480 eV, dipole correction) relaxed up to 6 Å on each side of the interface, and the same atoms of each slab alone, for up to three pairs of endings. The values are those of the pair with the highest work of separation less the cost of its two cuts, which is the potential's less what the bare slabs gain in DFT.", "check_against_measurements": {"summary": "The works were compared with published values for 30 pairs. The 6 pairs of solid elements, whose values rest on estimated surface energies, were 0.27 J/m² off (root mean square), but the 24 of a metal on a carbide, nitride or boride, mostly measured as liquid drops and then raised by 28% (the median by which the solid metals' calculated surface energies exceed their liquids' measured surface tensions), were 1.3 J/m² too high on average, and their differences hardly beat predicting none (1.15 against 1.26 J/m²). The work functions of 41 faces, nearly all of elements, were 0.31 eV off, and 0.11 eV too low on average. Works between other compounds, and the distance, are unchecked. About a fifth of the library was added after this comparison: most of its magnets, ordered alloys and semimetals, every crystal of over 24 atoms, and those with Pr, Nd or a noble gas.", "properties": {"work of separation": {"bar": "missed, with an error in a change of 1.18 J/m², against a bar of 0.45 and 1.44 for predicting no change", "least_change_taken_as_resolved": "1.45 J/m²"}, "contact potential": {"bar": "missed, with an error in a change of 0.41 eV, against a bar of 0.30 and 0.82 for predicting no change", "least_change_taken_as_resolved": "0.45 eV"}}}, "warnings": ["BaNbO₃ is taken to have no magnetic order, and so has no spin here, whether or not r²SCAN would give it a moment.", "Nothing tests how far the two crystals would react in time, or whether this interface could be grown. Other faces, endings or oxygen contents can give very different values."], "substrate": {"formula": "Rh", "space_group": "Fm-3m", "lattice_lengths_A": [3.795, 3.795, 3.795], "face": "(100)", "cells_in_the_ending": 1, "outer_planes_before_relaxing": "Rh, Rh at 1.9 Å", "bare_work_function_eV": 5.18}, "film": {"formula": "BaNbO3", "space_group": "Pm-3m", "lattice_lengths_A": [4.087, 4.087, 4.087], "face": "(100)", "cells_in_the_ending": 1, "outer_planes_before_relaxing": "NbO₂, BaO at 2.0 Å", "on_the_relaxed_bare_face": "each element's outermost atom lies at a depth of 0.0 Å for O, 0.1 Å for Nb and 2.0 Å for Ba", "note": "The lattice lengths are the unstrained crystal's, and the bare levels the strained film's.", "bare_work_function_eV": 2.44}, "fit": "4 cells of BaNbO₃(100) on 9 of Rh(100), with [001] along [011], in 64.8 Å² and 123 atoms; the film is strained by −1.5% and −1.5% in the plane and +1.1% along its normal", "values": {"work_of_separation_J_per_m2": 3.0, "shortest_distance_across_A": 2.22, "contact_potential_eV": -2.74}, "standard_errors": {}, "definitions": {"work_of_separation_J_per_m2": "The energy to part the interface into two relaxed slabs, with the film still strained.", "shortest_distance_across_A": "The shortest distance between an atom of the substrate and one of the film.", "contact_potential_eV": "The film's work function less the substrate's, on the bare faces that join."}, "search": ["the learned potential PET-MAD, with D3's dispersion, relaxed 32 placings of 2 pairs of endings, and has a work of separation of 2.87 J/m² for this one", "BaNbO₃ ends, before relaxing and in one cell of its face, in NbO₂, BaO at 2.0 Å"], "other_endings": ["in the same DFT with BaNbO₃ ending in BaO, NbO₂ at 2.0 Å, which ranks 0.90 J/m² behind: contact potential −2.95 eV and work of separation 2.07 J/m², with a bare work function of 2.23 eV for BaNbO₃ and Ba–Rh nearest across (its joined cell's furthest atom, of Ba, moved 0.36 Å)"], "bonding": "shortest distance across 2.22 Å (O–Rh, the film's atom first); contacts within 1.17 times their covalent radii and 0.7 Å of both atoms' shortest: O–Rh 3.1 per nm² at 2.22 Å, Nb–Rh 13.9 per nm² at 2.29–3.10 Å", "structure": {"cell_A": [[8.049, 0.0, 0.0], [0.0, 8.049, 0.0], [0.0, 0.0, 38.4]], "symbols": "Rh Rh Rh Rh Rh Rh Rh Rh Rh Rh Rh Rh Rh Rh Rh Rh Rh Rh Rh Rh Rh Rh Rh Rh Rh Rh Rh Rh Rh Rh Rh Rh Rh Rh Rh Rh Rh Rh Rh Rh Rh Rh Rh Rh Rh Rh Rh Rh Rh Rh Rh Rh Rh Rh Rh Rh Rh Rh Rh Rh Rh Rh Rh Ba O Nb O O Ba O Nb O O Ba O Nb O O Ba O Nb O O Ba O Nb O O Ba O Nb O O Ba O Nb O O Ba O Nb O O Ba O Nb O O Ba O Nb O O Ba O Nb O O Ba O Nb O O", "substrate_atoms": 63, "positions_from_the_learned_potential_A": [[2.69, 2.68, 7.15], [1.34, 1.34, 8.96], [0.0, 8.05, 10.85], [1.34, 1.34, 12.75], [8.04, 0.01, 14.64], [1.34, 1.34, 16.53], [8.01, 8.02, 18.56], [2.69, 5.36, 7.15], [1.34, 4.02, 8.96], [0.0, 2.68, 10.85], [1.34, 4.02, 12.75], [8.04, 2.69, 14.64], [1.33, 4.01, 16.55], [8.04, 2.7, 18.34], [2.69, 8.05, 7.15], [1.34, 6.71, 8.96], [0.0, 5.37, 10.85], [1.34, 6.71, 12.75], [8.04, 5.36, 14.64], [1.34, 6.71, 16.48], [7.99, 5.36, 18.44], [5.37, 2.68, 7.15], [4.03, 1.34, 8.96], [2.68, 8.05, 10.85], [4.02, 1.34, 12.75], [2.68, 0.01, 14.62], [4.02, 1.34, 16.49], [2.7, 8.02, 18.31], [5.37, 5.36, 7.15], [4.03, 4.02, 8.96], [2.68, 2.68, 10.85], [4.02, 4.02, 12.75], [2.67, 2.69, 14.64], [4.01, 3.97, 16.56], [2.71, 2.71, 18.56], [5.37, 8.05, 7.15], [4.03, 6.71, 8.96], [2.68, 5.37, 10.85], [4.02, 6.71, 12.75], [2.68, 5.34, 14.64], [4.03, 6.7, 16.44], [2.67, 5.37, 18.34], [0.01, 2.68, 7.15], [6.71, 1.34, 8.96], [5.37, 8.05, 10.85], [6.71, 1.34, 12.75], [5.39, 0.0, 14.64], [6.72, 1.35, 16.54], [5.36, 0.02, 18.35], [0.01, 5.36, 7.15], [6.71, 4.02, 8.96], [5.37, 2.68, 10.85], [6.71, 4.02, 12.75], [5.37, 2.69, 14.64], [6.7, 4.03, 16.53], [5.37, 2.73, 18.42], [0.01, 8.05, 7.15], [6.71, 6.71, 8.96], [5.37, 5.37, 10.85], [6.71, 6.71, 12.75], [5.38, 5.35, 14.64], [6.76, 6.72, 16.56], [5.36, 5.37, 18.37], [4.33, 6.43, 31.2], [6.33, 4.42, 31.25], [6.34, 4.42, 29.21], [6.34, 6.43, 29.21], [4.32, 4.42, 29.21], [4.32, 6.43, 27.11], [6.34, 4.42, 27.14], [6.34, 4.41, 25.01], [6.34, 6.43, 25.11], [4.32, 4.42, 25.11], [4.33, 6.42, 22.87], [6.37, 4.38, 23.12], [6.31, 4.47, 20.46], [6.31, 6.43, 21.12], [4.31, 4.44, 21.11], [0.3, 6.43, 31.2], [2.31, 4.42, 31.25], [2.31, 4.42, 29.21], [2.31, 6.43, 29.21], [0.3, 4.42, 29.21], [0.3, 6.43, 27.11], [2.31, 4.42, 27.14], [2.3, 4.41, 25.0], [2.31, 6.43, 25.1], [0.3, 4.42, 25.14], [0.29, 6.43, 22.79], [2.27, 4.36, 23.11], [2.38, 4.5, 20.52], [2.33, 6.46, 21.16], [0.31, 4.46, 20.91], [4.33, 2.41, 31.2], [6.33, 0.39, 31.25], [6.34, 0.39, 29.21], [6.34, 2.41, 29.21], [4.32, 0.39, 29.21], [4.32, 2.4, 27.11], [6.34, 0.4, 27.14], [6.34, 0.4, 25.0], [6.33, 2.41, 25.14], [4.32, 0.4, 25.1], [4.33, 2.42, 22.79], [6.39, 0.43, 23.11], [6.26, 0.34, 20.52], [6.3, 2.39, 20.9], [4.3, 0.38, 21.16], [0.3, 2.41, 31.2], [2.31, 0.39, 31.25], [2.31, 0.39, 29.21], [2.31, 2.41, 29.21], [0.3, 0.39, 29.21], [0.3, 2.4, 27.11], [2.31, 0.4, 27.14], [2.3, 0.41, 25.0], [2.31, 2.41, 25.15], [0.3, 0.39, 25.15], [0.29, 2.41, 22.65], [2.24, 0.47, 23.11], [2.38, 0.32, 20.54], [2.35, 2.39, 20.76], [0.31, 0.35, 20.76]], "relaxed_positions_A": [[2.69, 2.68, 7.15], [1.34, 1.34, 8.96], [0.0, 8.05, 10.85], [1.34, 1.34, 12.75], [8.05, 0.02, 14.65], [1.32, 1.36, 16.56], [8.01, 8.05, 18.61], [2.69, 5.36, 7.15], [1.34, 4.02, 8.96], [0.0, 2.68, 10.85], [1.34, 4.02, 12.75], [8.04, 2.69, 14.66], [1.33, 4.01, 16.58], [8.0, 2.74, 18.41], [2.69, 8.05, 7.15], [1.34, 6.71, 8.96], [0.0, 5.37, 10.85], [1.34, 6.71, 12.75], [8.05, 5.37, 14.66], [1.33, 6.72, 16.53], [7.99, 5.35, 18.44], [5.37, 2.68, 7.15], [4.03, 1.34, 8.96], [2.68, 8.05, 10.85], [4.02, 1.34, 12.75], [2.67, 0.01, 14.65], [4.02, 1.36, 16.53], [2.68, 8.05, 18.31], [5.37, 5.36, 7.15], [4.03, 4.02, 8.96], [2.68, 2.68, 10.85], [4.02, 4.02, 12.75], [2.67, 2.68, 14.65], [4.01, 3.99, 16.57], [2.68, 2.72, 18.61], [5.37, 8.05, 7.15], [4.03, 6.71, 8.96], [2.68, 5.37, 10.85], [4.02, 6.71, 12.75], [2.67, 5.35, 14.66], [4.03, 6.71, 16.49], [2.68, 5.37, 18.36], [0.01, 2.68, 7.15], [6.71, 1.34, 8.96], [5.37, 8.05, 10.85], [6.71, 1.34, 12.75], [5.38, 0.01, 14.66], [6.72, 1.36, 16.58], [5.37, 0.01, 18.36], [0.01, 5.36, 7.15], [6.71, 4.02, 8.96], [5.37, 2.68, 10.85], [6.71, 4.02, 12.75], [5.36, 2.69, 14.66], [6.71, 4.03, 16.54], [5.39, 2.75, 18.44], [0.01, 8.05, 7.15], [6.71, 6.71, 8.96], [5.37, 5.37, 10.85], [6.71, 6.71, 12.75], [5.37, 5.36, 14.66], [6.74, 6.73, 16.57], [5.38, 5.36, 18.37], [4.38, 6.38, 31.39], [6.38, 4.36, 31.44], [6.38, 4.36, 29.4], [6.38, 6.37, 29.41], [4.37, 4.36, 29.41], [4.37, 6.37, 27.31], [6.38, 4.36, 27.33], [6.39, 4.35, 25.16], [6.38, 6.37, 25.31], [4.37, 4.36, 25.31], [4.4, 6.35, 22.98], [6.43, 4.32, 23.31], [6.38, 4.37, 20.48], [6.37, 6.39, 21.18], [4.36, 4.38, 21.18], [0.35, 6.38, 31.39], [2.36, 4.36, 31.44], [2.36, 4.36, 29.4], [2.36, 6.37, 29.41], [0.35, 4.36, 29.41], [0.34, 6.37, 27.31], [2.36, 4.36, 27.33], [2.35, 4.35, 25.16], [2.36, 6.38, 25.29], [0.35, 4.37, 25.34], [0.33, 6.37, 22.87], [2.33, 4.29, 23.3], [2.43, 4.47, 20.57], [2.39, 6.4, 21.27], [0.39, 4.39, 21.05], [4.38, 2.35, 31.39], [6.38, 0.34, 31.44], [6.38, 0.34, 29.4], [6.38, 2.35, 29.41], [4.37, 0.34, 29.41], [4.37, 2.35, 27.31], [6.38, 0.34, 27.33], [6.39, 0.35, 25.16], [6.38, 2.35, 25.34], [4.37, 0.34, 25.29], [4.38, 2.37, 22.87], [6.46, 0.37, 23.3], [6.27, 0.27, 20.57], [6.36, 2.3, 21.04], [4.35, 0.31, 21.27], [0.35, 2.35, 31.39], [2.36, 0.34, 31.44], [2.36, 0.34, 29.4], [2.36, 2.35, 29.41], [0.35, 0.34, 29.41], [0.34, 2.35, 27.31], [2.36, 0.34, 27.33], [2.35, 0.35, 25.15], [2.36, 2.35, 25.36], [0.34, 0.33, 25.36], [0.35, 2.34, 22.72], [2.28, 0.42, 23.3], [2.45, 0.24, 20.58], [2.42, 2.32, 20.78], [0.38, 0.28, 20.78]], "largest_force_eV_per_A": 0.066}, "run_times": ["structure search with the learned potential PET-MAD and D3 (123 atoms): 151 s on 16 vCPUs (Intel Xeon).", "r²SCAN+rVV10 relaxation of a slab in our DFT code, 3 runs (60 to 123 atoms): 157 to 2,734 s each on 16 vCPUs (AMD EPYC, Intel Xeon).", "r²SCAN+rVV10 single point of a slab in our DFT code, 3 runs (60 to 123 atoms): 95 to 1,246 s each on 16 vCPUs (AMD EPYC, Intel Xeon).", "r²SCAN+rVV10 relaxation of a slab in our DFT code, 2 runs (63 to 123 atoms): 32 to 327 s each on 16 vCPUs (AMD EPYC, Intel Xeon).", "r²SCAN+rVV10 single point of a slab in our DFT code, 2 runs (63 to 123 atoms): 28 to 440 s each on 16 vCPUs (AMD EPYC, Intel Xeon)."]}